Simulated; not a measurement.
{"formula": "La3ZnO6", "space_group": "Cmc2_1", "property": "phonon spectrum", "method": {"name": "harmonic phonons by finite displacements in r²SCAN", "program": "Our DFT code for the forces and phonopy 4.13 for the interpolation, with our own scripts for the force constants and sums", "known_error": "In our tests of r²SCAN, 11 of 136 crystals with a measured structure had an imaginary mode, and in 7 crystals whose lowest mode was at 20i to 73i cm⁻¹, VASP's lay within 9 cm⁻¹ of it."}, "notes": ["The force constants are from frozen waves at 6 distinct wavevectors, on a superlattice that is at least 11 Å across.", "The k-mesh stands for a supercell 44 Å across, and not the 48 or more that we aim at in a metal, to keep within our limits on one calculation's memory and time. The softest waves were calculated again with more k-points.", "The electrons are smeared by 0.15 eV, which weakens any anomaly that comes from the Fermi surface.", "The zone's boundary is listed only where a wave doubles the cell.", "The k-points can move a metal's low modes far: in our tests a denser mesh raised one by half in one metal, and made a large imaginary one real in another.", "The spectrum is that of this magnetic state, and weak moments that the real metal lacks could hide an instability.", "A negative frequency is an imaginary one.", "Wavevectors q are in the reciprocal axes of the conventional cell. After ≡ comes the shortest equivalent one.", "The remaining notes are on the crystal's structure and ground state.", "r²SCAN can give a metal moments that are too large, or that the real one lacks, and can choose the wrong order."], "caution": "Some of these results are doubtful; see the notes after them.", "structure": {"cell": {"a": 9.515, "b": 11.753, "c": 5.7}, "sites": [["La", "4a", 0, 0.106, 0], ["La", "8b", 0.1978, 0.389, 0.0403], ["Zn", "4a", 0, 0.3054, 0.5737], ["O", "4a", 0, 0.2892, 0.2422], ["O", "4a", 0, 0.4629, 0.7069], ["O", "8b", 0.1551, 0.2393, 0.7533], ["O", "8b", 0.1574, 0.0118, 0.2729]], "relaxed_in": "r²SCAN", "starting_structure": "a calculated one from the Alexandria database"}, "values": {"has_imaginary_modes": true, "most_imaginary_frequency_cm-1": -22, "most_imaginary_at": "q = (1/2, 1/2, 1/2)", "highest_frequency_cm-1": 551, "optical_frequencies_at_gamma_cm-1": [58, 80, 90, 98, 99, 106, 106, 110, 117, 118, 126, 126, 130, 130, 138, 140, 154, 159, 163, 166, 175, 185, 188, 191, 195, 221, 240, 243, 247, 258, 259, 272, 277, 280, 281, 288, 293, 317, 326, 329, 334, 336, 337, 342, 355, 357, 395, 425, 436, 450, 458, 482, 491, 491, 492, 499, 551], "frequencies_at_zone_boundary_cm-1": {"q = (1/2, 1/2, 1/2)": [-22, -22, 70, 70, 82, 82, 94, 94, 99, 99, 106, 106, 111, 111, 121, 121, 135, 135, 148, 148, 159, 159, 169, 169, 186, 186, 197, 197, 229, 229, 248, 248, 263, 263, 277, 277, 290, 290, 312, 312, 329, 329, 340, 340, 352, 352, 373, 373, 396, 396, 424, 424, 436, 436, 459, 459, 492, 492, 510, 510], "q = (1, 0, 1/2)": [21, 21, 66, 66, 84, 84, 92, 92, 105, 105, 108, 108, 115, 115, 126, 126, 136, 136, 143, 143, 159, 159, 170, 170, 178, 178, 189, 189, 216, 216, 252, 252, 274, 274, 280, 280, 288, 288, 322, 322, 328, 328, 343, 343, 360, 360, 365, 365, 402, 402, 407, 407, 449, 449, 467, 467, 474, 474, 510, 510], "q = (0, 0, 1/2)": [23, 23, 50, 50, 80, 80, 86, 86, 93, 93, 104, 104, 110, 110, 126, 126, 145, 145, 147, 147, 152, 152, 163, 163, 194, 194, 197, 197, 236, 236, 248, 248, 256, 256, 276, 276, 289, 289, 319, 319, 327, 327, 341, 341, 359, 359, 362, 362, 394, 394, 417, 417, 442, 442, 474, 474, 483, 483, 514, 514], "q = (1/2, 1/2, 0)": [48, 53, 56, 59, 74, 78, 88, 104, 106, 111, 114, 116, 120, 121, 124, 127, 137, 141, 146, 152, 153, 159, 172, 173, 181, 187, 193, 203, 222, 233, 243, 245, 254, 266, 273, 275, 277, 290, 292, 297, 305, 319, 327, 338, 339, 342, 347, 355, 361, 398, 415, 423, 453, 457, 461, 485, 494, 495, 531, 532], "q = (1, 0, 0) ≡ (0, 1, 0)": [51, 53, 60, 73, 78, 79, 91, 91, 94, 96, 100, 119, 124, 126, 134, 141, 144, 145, 147, 151, 153, 161, 169, 170, 173, 188, 194, 196, 208, 226, 236, 249, 266, 270, 271, 276, 285, 291, 300, 309, 310, 315, 322, 323, 340, 346, 361, 383, 384, 386, 401, 421, 437, 452, 454, 483, 498, 509, 513, 531]}, "dispersion_cm-1": {"(ζ, 0, 0)": {"ζ = 0": [0, 0, 0, 58, 80, 90, 98, 99, 106, 106, 110, 117, 118, 125, 126, 129, 130, 138, 140, 154, 159, 163, 166, 175, 185, 188, 191, 195, 221, 240, 243, 247, 258, 259, 272, 277, 280, 281, 288, 293, 317, 326, 329, 334, 336, 337, 342, 355, 357, 395, 425, 436, 450, 458, 482, 491, 491, 492, 499, 551], "ζ = 1/2*": [41, 41, 63, 77, 79, 81, 81, 94, 97, 110, 112, 116, 121, 122, 128, 135, 135, 143, 147, 151, 153, 164, 168, 170, 184, 185, 194, 202, 217, 236, 245, 247, 257, 270, 273, 275, 281, 289, 290, 296, 311, 321, 325, 331, 341, 344, 353, 355, 360, 398, 412, 425, 434, 451, 467, 489, 492, 505, 521, 537], "ζ = 1": [51, 53, 60, 73, 78, 79, 91, 91, 94, 96, 100, 119, 124, 126, 134, 141, 144, 145, 147, 151, 153, 161, 169, 170, 173, 188, 194, 196, 208, 226, 236, 249, 266, 270, 271, 276, 285, 291, 300, 309, 310, 315, 322, 323, 340, 346, 361, 383, 384, 386, 401, 421, 437, 452, 454, 483, 498, 509, 513, 531]}, "(0, ζ, 0)": {"ζ = 0": [0, 0, 0, 58, 80, 90, 98, 99, 106, 106, 110, 117, 118, 125, 126, 129, 130, 138, 140, 154, 159, 163, 166, 175, 185, 188, 191, 195, 221, 240, 243, 247, 258, 259, 272, 277, 280, 281, 288, 293, 317, 326, 329, 334, 336, 337, 342, 355, 357, 395, 425, 436, 450, 458, 482, 491, 491, 492, 499, 551], "ζ = 1/2*": [32, 32, 57, 62, 85, 85, 92, 94, 98, 104, 106, 117, 120, 125, 129, 134, 136, 138, 139, 150, 157, 160, 175, 176, 184, 186, 192, 196, 212, 232, 237, 244, 261, 265, 275, 278, 281, 285, 293, 302, 307, 314, 325, 331, 339, 345, 350, 363, 370, 392, 425, 435, 441, 461, 463, 481, 494, 504, 504, 543], "ζ = 1": [51, 53, 60, 73, 78, 79, 91, 91, 94, 96, 100, 119, 124, 126, 134, 141, 144, 145, 147, 151, 153, 161, 169, 170, 173, 188, 194, 196, 208, 226, 236, 249, 266, 270, 271, 276, 285, 291, 300, 309, 310, 315, 322, 323, 340, 346, 361, 383, 384, 386, 401, 421, 437, 452, 454, 483, 498, 509, 513, 531]}, "(0, 0, ζ)": {"ζ = 0": [0, 0, 0, 58, 80, 90, 98, 99, 106, 106, 110, 117, 118, 125, 126, 129, 130, 138, 140, 154, 159, 163, 166, 175, 185, 188, 191, 195, 221, 240, 243, 247, 258, 259, 272, 277, 280, 281, 288, 293, 317, 326, 329, 334, 336, 337, 342, 355, 357, 395, 425, 436, 450, 458, 482, 491, 491, 492, 499, 551], "ζ = 1/4*": [30, 31, 45, 59, 75, 83, 90, 94, 98, 102, 108, 108, 110, 118, 121, 132, 135, 140, 144, 148, 158, 162, 167, 172, 188, 191, 192, 196, 227, 240, 241, 249, 254, 263, 270, 281, 287, 290, 305, 315, 321, 325, 332, 337, 341, 345, 347, 355, 370, 391, 418, 436, 447, 456, 477, 483, 483, 490, 499, 540], "ζ = 1/2": [23, 23, 50, 50, 80, 80, 86, 86, 93, 93, 104, 104, 110, 110, 126, 126, 145, 145, 147, 147, 152, 152, 163, 163, 194, 194, 197, 197, 236, 236, 248, 248, 256, 256, 276, 276, 289, 289, 319, 319, 327, 327, 341, 341, 359, 359, 362, 362, 394, 394, 417, 417, 442, 442, 474, 474, 483, 483, 514, 514]}}, "density_of_states": {"bin_width_cm-1": 40, "percent_of_modes": [1, 6, 14, 13, 11, 4, 9, 8, 10, 5, 4, 6, 6, 1], "percent_imaginary": 0.7}, "mean_frequency_cm-1": null, "zero_point_energy_meV_per_atom": null, "vibrational_entropy_J_per_K_mol_atoms": null, "isochoric_heat_capacity_J_per_K_mol_atoms": null}, "ground_state": {"method": "r²SCAN", "program": "our DFT code", "energy_above_hull_meV_per_atom": 89, "magnetic_order": "ferromagnetic"}, "notes_on_the_results": {"notes": ["There are imaginary modes at 1 of the 6 wavevectors that were calculated. The lowest calculated mode is 22i cm⁻¹ at q = (1/2, 1/2, 1/2). It has 61% of its kinetic energy on O and 35% on La. O moves furthest. So in r²SCAN the crystal would distort at 0 K, but that functional can invent such a mode in a magnetic metal. In our test it gave a stable ferromagnet (hcp Co) a mode of about 250i cm⁻¹ in two codes, where PBEsol has a real one at 266 cm⁻¹. The interpolation between the waves goes down to 37i cm⁻¹, which may be its own error.", "The sums over the modes don't count as values, since they need every mode to be real. With every imaginary mode, which is 0.7% of all, taken as a real one of the same size, the sums over the zone give a mean frequency of 247 cm⁻¹, a zero-point energy of 46.0 meV per atom, and at 298 K an entropy of 27.1 and a heat capacity of 21.7 J/(K·mol of atoms).", "It's calculated as a metal, without LO–TO splitting, so if the real crystal has a gap, the top of each band of modes may be too low.", "The forces are those of its calculated ferromagnetic order at 0 K.", "The dispersion's lines are in the reciprocal axes of the conventional cell, and run from Γ up to the wave that doubles the primitive cell. A point with * is interpolated, which is least sure for the lowest branches, and can make a real mode imaginary. Here the interpolation may well make the lowest modes too soft.", "The remaining notes are on the crystal's structure and ground state.", "The crystal's carriers and moments are those of holes in its anions' p bands. A functional without exact exchange spreads such holes too far, and so can a hybrid on the same symmetric structure. A real crystal would probably trap them, on single anions or in bonds between two, and not be a magnetic metal."]}, "run_times": {"this_property": ["Our DFT code, r²SCAN single point (20 atoms, 256 k-points, spin-polarised): 1.8 min on 4 vCPUs (AMD EPYC).", "Our DFT code, r²SCAN single point, 169 runs (spin-polarised): from 40 s (20 atoms, 256 k-points) to 9.7 min (40 atoms, 256 k-points) on 16 vCPUs, summing to 8.7 h.", "Our DFT code, r²SCAN single point, 41 runs (spin-polarised): from 5 s (20 atoms, 256 k-points) to 14 s (40 atoms, 256 k-points) on one H100 GPU, summing to 6.3 min.", "phonopy, phonon spectrum and thermal properties from given force constants (20 atoms): 2 s on 4 vCPUs (AMD EPYC).", "phonopy, phonon density of states from given force constants (20 atoms): 2 s on 4 vCPUs (Intel Xeon).", "phonopy, phonon dispersion from given force constants (20 atoms): 1 s on 4 vCPUs (AMD EPYC).", "Together these used 140 vCPU-hours and 6.3 min of an H100."]}}